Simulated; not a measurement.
{"formula": "Ge0.929Hf0.071O2", "space_group": "P4_2/mnm", "property": "random alloy", "of": {"alloy": "Ge1-xHfxO2", "x": 0.071}, "method": {"name": "r²SCAN on a special quasirandom cell of 126 atoms, at 0 K and without the entropy of mixing; the gap is HSE06's without spin–orbit coupling, self-consistent on one k-point, plus what a dense mesh adds in the end members, and with degenerate band edges averaged", "program": "The DFT code, and icet 4.0 for the arrangement", "known_error": "In our tests on 31 oxides and halides of Zn, Cd, Ga, In, Ge, Sn or Sb, HSE06's gap was nearly always narrower than the measured one, by 0.55 eV on average."}, "notes": ["In our tests two codes' mixing energies differed by up to 1.3 meV per atom, which here would be 0.06 eV in the interaction parameter.", "The cell holds only 3 Hf atoms, so it is a rough stand-in for a random alloy, above all for the bowing.", "The distances are means over each shared site's 6 nearest atoms.", "Our list of phases has no other structure of this formula, so none was compared."], "values": {"band_gap_eV": 3.75, "band_gap_with_spin_orbit_eV": 3.75, "gap_type": "direct", "valence_top_at": "Γ", "conduction_bottom_at": "Γ", "bowing_at_this_x_eV": 1.88, "end_members_gaps_in_this_structure_eV": {"GeO2": 3.74, "HfO2": 5.63}, "mixing_energy_meV_per_atom": 24.5, "interaction_parameter_eV_per_shared_site": 1.107, "formation_energy_eV_per_atom": -1.932, "density_g_per_cm3": 6.51, "volume_Å3_per_atom": 9.54, "volume_above_vegards_law_percent": 0.3, "mean_nearest_neighbour_distances_Å": {"Ge–O": 1.89, "Hf–O": 2.04}}, "structure": {"cell": {"a": 4.443, "c": 2.9}, "sites": [[{"Ge": 0.929, "Hf": 0.071}, "2a", 0, 0, 0], ["O", "4f", 0.3059, 0.3059, 0]], "relaxed_in": "r²SCAN", "starting_structure": "one between the relaxed GeO2 and HfO2, both begun in the structure of GeO2, which is a measured one from the Crystallography Open Database"}, "ground_state": {"method": "r²SCAN", "program": "dft", "energy_above_hull_meV_per_atom": 30}, "notes_on_the_results": {"notes": ["Among measured and predicted phases the hull is of GeO2 (P4_2/mnm) and HfGeO4 (I4_1/a), and lies 6 meV per atom below the end members in this structure, from which the mixing energy is taken.", "The structure is the supercell's average, in GeO2's symmetry, and the atoms lie up to 0.18 Å from its sites. A learned potential took the relaxation's first steps, and DFT finished it.", "The formation energy is relative to diamond Ge, hcp Hf and O₂ molecules."]}, "run_times": {"this_property": ["r²SCAN single point, 7 runs (6 atoms): from 5 s (648 k-points) to 7 s (168 k-points) on 4 vCPUs (AMD EPYC), summing to 43 s.", "r²SCAN relaxation, 4 runs (6 atoms): from 4 s (72 k-points, 2 steps) to 7 s (175 k-points, 7 steps) on 4 vCPUs (AMD EPYC), summing to 23 s.", "r²SCAN relaxation (126 atoms, 2×2×2 k-mesh, 5 steps): 80 s on 16 vCPUs (AMD EPYC).", "r²SCAN single point with band energies, 6 runs (6 atoms): from 4 s (160 k-points, bands at 3 k-points) to 6 s (175 k-points, bands at 93 k-points) on 4 vCPUs (AMD EPYC), summing to 29 s.", "r²SCAN single point with band energies (126 atoms, 1 k-point, bands at 1 k-point): 20 s on 16 vCPUs (AMD EPYC).", "The learned potential PET-MAD, first guess at the structure, which DFT may not use (6 atoms): 17 s on 4 vCPUs (AMD EPYC).", "The learned potential PET-MAD, relaxations of the shaken end members, with the choice of their supercell (126 atoms): 28 s on 4 vCPUs (Intel Xeon).", "HSE06 single point with band energies, 4 runs (6 atoms, bands at 5 k-points): from 7 s to 12 s (both of those: 21 k-points) on 16 vCPUs (AMD EPYC), summing to 43 s.", "icet and the learned potential PET-MAD, search for a special quasirandom structure, and its relaxation to start DFT from (126 atoms): 37 s on 4 vCPUs (Intel Xeon).", "r²SCAN+SOC single point with band energies, 2 runs (6 atoms, 21 k-points, bands at 5 k-points): 6 to 8 s each on 4 vCPUs (AMD EPYC).", "HSE06 single point with unfolded bands (126 atoms, 1 k-point, bands at 1 k-point): 12 min on 16 vCPUs (AMD EPYC).", "Together these used 4.0 vCPU-hours.", "Its runs, timed or not, include those on its pure end members."]}}